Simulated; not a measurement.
{"formula": "Ag2BeSnSe4", "space_group": "I-4", "property": "point defect", "of": {"defect": "Al on Be's site"}, "method": {"name": "DD-RSH-CAM supercell at one k-point, with the atoms held where r²SCAN+rVV10 left them after a search in PBEsol, and corrected for its size", "program": "VASP 6.6.1, with our DFT code for the band gap and the permittivities, and pydefect 0.10.1 for the correction", "known_error": "Seventeen donors' levels were 0.19 eV from measured ones on average, but the six deeper than 0.1 eV were 0.4 off and the worst 1.7."}, "notes": ["Charges from +1 to −1 were calculated, in a supercell of 48 atoms whose images lie 10.9 Å apart. There, at one mean-value k-point, away from Γ, VASP relaxed nine defect structures with PBEsol, and then, with r²SCAN+rVV10, the best at each charge that the defect held. A relaxation stops, often at its first step in the second functional, once it is predicted to gain under 4 meV more in the first or 8 meV in the second, and that gain is counted. One that runs out of steps may have up to 50 meV left. The size correction (after Kumagai and Oba) uses a static permittivity of 10.9 to 11.1 by axis.", "Only the nearest neighbours are listed, so longer bonds may be left out.", "A shallow level's depth isn't the hybrid's own, since the model takes its mass and permittivity from the study in r²SCAN.", "The remaining notes are on the crystal's structure and ground state.", "r²SCAN+rVV10 puts Cu's and Ag's filled d levels too high, so such a compound's gap is typically 0.6 to 1.1 eV too narrow, and can close."], "values": {"host_band_gap_eV": 1.77, "stable_charges": [1, 0], "transition_levels": [{"charges": "+1/0", "above_valence_band_eV": 1.75, "below_conduction_band_eV": 0.02, "kind": "shallow donor"}]}, "structure": {"cell": {"a": 5.965, "c": 10.844}, "sites": [["Ag", "2a", 0, 0, 0], ["Ag", "2c", 0, 0.5, 0.25], ["Be", "2b", 0, 0, 0.5], ["Sn", "2d", 0, 0.5, 0.75], ["Se", "8g", 0.2159, 0.227, 0.6127]], "relaxed_in": "r²SCAN+rVV10", "starting_structure": "a calculated one from the Alexandria database"}, "ground_state": {"method": "r²SCAN+rVV10", "program": "our DFT code", "energy_above_hull_meV_per_atom": 15, "magnetic_order": "none"}, "notes_on_the_results": {"notes": ["VASP then ran DD-RSH-CAM on three of the defect's structures and on the perfect cell, with the atoms held. Those are the states that were stable in r²SCAN or might become so, and the hybrid hasn't tested any other charge. The valence-band top is the perfect cell's highest level, moved by r²SCAN's step from its k-point to the true top, and the gap of 1.8 eV is DD-RSH-CAM's by our DFT code. These values leave out spin–orbit coupling, which narrows the ground state's gap by 0.04 eV. DD-RSH-CAM's share of exact exchange falls from 100% at short range to 12% at long range, which is the inverse of the crystal's electronic permittivity, and is half way between at 0.4 Å.", "As the Fermi level rises through the gap, the defect's charge goes from +1 to 0. (+1/0) is shallow: no deeper state of its electron was found, and a hydrogen-like model with a calculated band mass of 0.14 free-electron masses binds it by roughly 0.016 eV. No negative state was found to be stable in the gap (though the crossing (+1/−1) lies only 0.27 eV inside the conduction band).", "Counting from the valence-band top, the study from r²SCAN+rVV10's energies, in HSE06's gap of 1.4 eV, has (+1/0) shallow, about 0.016 eV from the conduction-band bottom by a hydrogen-like model.", "At a charge of +1, it has 4 Se at 2.38 Å, where Be had 4 Se at 2.23 Å.", "At a charge of −1 the extra electrons spread widely from each of the search's usual starting structures that settled in PBEsol, whose conduction band lies too low. So three distorted starting structures were relaxed again at a k-point where that band lies 0.16 eV higher. The lowest structure that kept those electrons localised was relaxed in r²SCAN+rVV10 at the usual k-point, and kept them there too."]}, "run_times": {"this_property": ["Our DFT code, r²SCAN DFPT permittivity and Born charges with their ground state (8 atoms, 128 k-points, 9×9×9 k-mesh for the density and further k-points of its own for the field's response): 70 s on 16 vCPUs (AMD EPYC).", "Our DFT code, RPA@r²SCAN dielectric matrix at one q-point with its ground state (8 atoms, 4 k-points, 805 empty bands, 150 eV screening cutoff): 19 s on 16 vCPUs (AMD EPYC).", "Our DFT code, DD-RSH-CAM single point (8 atoms, 75 k-points): 50 s on 16 vCPUs (AMD EPYC).", "Our DFT code, DD-RSH-CAM's screened stand-in single point with band energies (8 atoms, 75 k-points, bands at 2 k-points): 63 s on 16 vCPUs (AMD EPYC).", "Our DFT code, r²SCAN single point, 2 runs (8 atoms): 10 s (4×4×4 k-mesh) and 19 s (200 k-points) on 4 vCPUs (AMD EPYC).", "Our DFT code, r²SCAN single point with band energies, 3 runs (8 atoms): from 12 s (5×5×5 k-mesh, bands at 4 k-points) to 32 s (128 k-points, bands at 97 k-points) on 4 vCPUs (AMD EPYC), summing to 59 s.", "Our DFT code, HSE06 single point with band energies (8 atoms, 75 k-points, bands at 2 k-points): 68 s on 16 vCPUs (AMD EPYC).", "Our DFT code, r²SCAN DFPT Γ-point phonons, permittivity and Born charges with their ground state (8 atoms, 128 k-points, 9×9×9 k-mesh for the density and further k-points of its own for the field's response): 1.9 min on 16 vCPUs (AMD EPYC).", "pydefect, finite-size charge corrections, 14 runs: 2 to 3 s each on 4 vCPUs, summing to 30 s.", "Its runs, timed or not, include those on the perfect crystal, and the semilocal search for the defect's structures."]}}